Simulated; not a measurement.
{"material": "amorphous Hf₀.₉Zr₀.₁O₂ on Si", "family": "amorphous insulators on silicon, germanium and other cubic channels", "design": {"channel": "Si", "host": "Hf", "guest": "Zr", "share": 0.1, "nitrogen": 0}, "what": "one cell of amorphous Hf₀.₉Zr₀.₁O₂", "formula": "Hf30Zr3O66", "method": "Quenched from the melt with the learned potential PET-MAD, which also gave the vibrations, and relaxed with its cell in r²SCAN (our DFT code). The gap with vibrations is from one snapshot, so its difference from the gap at rest is noisy. A gap is at Γ. It passes over one filled level for every 20 anions, and up to as many empty ones that are spread over fewer than ten atoms. The optical permittivity is from r²SCAN in VASP.", "check_against_measurements": {"summary": "This method failed its check, against internal photoemission from one group on 12 channels and photoemission from seven groups on silicon. Between channels, a change in the insulator's conduction edge over the channel's valence edge was 0.68 eV off (root mean square), where 0.5 was allowed and predicting no change gives 0.70. A change of insulator was 0.69 eV off for electrons, against 0.64, and 0.87 for holes, against 0.92. Without silica, both were about twice as far off as predicting no change. Against internal photoemission, the conduction edges of insulators other than silica lay 0.5 eV too low on silicon, on average, and 0.5 eV too high on germanium. Barriers for holes were 0.7 eV too high on average, and Al₂O₃'s and HfO₂'s on silicon 0.9 to 2.3 eV too high. Nine of the alloy channels weren't compared, SiGe among them. The channel's gap, which the barrier for electrons subtracts, is unchecked, as are the density, the permittivity and the bonds.", "properties": {}}, "caveats": ["By our own rule, a cell is partly crystallised if its cations' strongest Bragg peak is over half a perfect crystal's. Glassy ones have 0.15 to 0.4 of it, and some lie between.", "The hybrid's gaps of these glasses can miss those of real films by about 2 eV either way. Silica's is 9.9 eV against a measured 8.9 (Afanas'ev and Stesmans, 2000)."], "quench_ps": 13.8, "partly_crystallised": false, "density_g_cm3": 8.628, "optical_permittivity_zz": 4.09, "gap_ev": {"r2scan": 4.395, "hse06": 5.478, "dielectric_dependent_pbe0": 6.193, "dielectric_dependent_pbe0_with_vibrations": 5.878}, "cations": {"Hf": {"anions_around": 6.533, "median_bond_angstrom": 2.118}, "Zr": {"anions_around": 5.667, "median_bond_angstrom": 2.062}}, "largest_force_left_ev_angstrom": 0.048, "structure_from_learned_potential": {"lattice_angstrom": [[10.892, 0.0, 0.0], [0.0, 10.892, 0.0], [0.0, 0.0, 10.892]], "sites_fractional": [["Hf", 0.4584, 0.4424, 0.1987], ["Hf", 0.4303, 0.786, 0.1984], ["Hf", 0.6202, 0.0428, 0.767], ["Hf", 0.6403, 0.9312, 0.0473], ["Hf", 0.4189, 0.4347, 0.543], ["O", 0.7277, 0.0536, 0.3569], ["O", 0.1604, 0.5353, 0.2253], ["Hf", 0.9494, 0.5551, 0.2594], ["O", 0.762, 0.2939, 0.3651], ["O", 0.0623, 0.087, 0.3629], ["O", 0.1965, 0.1066, 0.8003], ["O", 0.0299, 0.9088, 0.2143], ["O", 0.3607, 0.4658, 0.3623], ["Hf", 0.5969, 0.7736, 0.5117], ["O", 0.6132, 0.6839, 0.841], ["O", 0.7374, 0.6747, 0.6314], ["O", 0.4837, 0.741, 0.3636], ["O", 0.3439, 0.6244, 0.8992], ["Zr", 0.141, 0.3776, 0.1276], ["O", 0.3755, 0.6108, 0.1534], ["O", 0.3157, 0.2715, 0.5708], ["O", 0.2093, 0.231, 0.2324], ["Hf", 0.9323, 0.2324, 0.3639], ["O", 0.3255, 0.8248, 0.0214], ["Hf", 0.2063, 0.9408, 0.9224], ["O", 0.5615, 0.5617, 0.5282], ["Hf", 0.7823, 0.7997, 0.7773], ["Hf", 0.2044, 0.6638, 0.0667], ["O", 0.5186, 0.2632, 0.15], ["O", 0.0261, 0.9991, 0.9959], ["O", 0.7456, 0.4082, 0.6205], ["O", 0.4443, 0.0582, 0.6973], ["O", 0.4148, 0.1583, 0.3587], ["O", 0.6678, 0.897, 0.6691], ["O", 0.8373, 0.5621, 0.4099], ["Hf", 0.3506, 0.4431, 0.9115], ["Hf", 0.8516, 0.9298, 0.3218], ["O", 0.2528, 0.7855, 0.4888], ["O", 0.4479, 0.2635, 0.8866], ["O", 0.6845, 0.2096, 0.8247], ["Hf", 0.8217, 0.2485, 0.6782], ["O", 0.9273, 0.8169, 0.6826], ["O", 0.6713, 0.1382, 0.6092], ["O", 0.7974, 0.8875, 0.1475], ["Hf", 0.4403, 0.7693, 0.847], ["Hf", 0.9523, 0.8234, 0.0472], ["Hf", 0.5902, 0.1289, 0.4465], ["O", 0.2562, 0.0106, 0.2672], ["Hf", 0.2462, 0.6174, 0.3804], ["O", 0.1077, 0.7837, 0.9478], ["O", 0.7557, 0.8039, 0.4183], ["Hf", 0.1001, 0.0783, 0.162], ["O", 0.4632, 0.7614, 0.6562], ["O", 0.0217, 0.6838, 0.1385], ["O", 0.5254, 0.9321, 0.8975], ["O", 0.9146, 0.1604, 0.8269], ["O", 0.7067, 0.464, 0.878], ["Hf", 0.9099, 0.7026, 0.5364], ["Hf", 0.2299, 0.1811, 0.4197], ["O", 0.3217, 0.3636, 0.0789], ["O", 0.533, 0.4717, 0.0205], ["O", 0.4645, 0.4506, 0.7295], ["O", 0.7985, 0.3066, 0.0339], ["O", 0.2314, 0.0224, 0.5169], ["O", 0.9796, 0.3774, 0.2384], ["Hf", 0.1532, 0.9001, 0.3769], ["Zr", 0.6404, 0.5288, 0.7185], ["Hf", 0.0882, 0.4566, 0.5804], ["O", 0.4954, 0.9693, 0.1671], ["O", 0.6705, 0.1115, 0.0458], ["O", 0.5489, 0.3185, 0.4777], ["O", 0.0924, 0.3175, 0.4498], ["O", 0.51, 0.9511, 0.4899], ["O", 0.2954, 0.8751, 0.7742], ["O", 0.2559, 0.5315, 0.5615], ["O", 0.0546, 0.2421, 0.0222], ["O", 0.6089, 0.4977, 0.2714], ["O", 0.2615, 0.0725, 0.0438], ["Hf", 0.6891, 0.4459, 0.4245], ["Hf", 0.3563, 0.9068, 0.5957], ["Hf", 0.3917, 0.1258, 0.1756], ["Zr", 0.3476, 0.2061, 0.7454], ["O", 0.9802, 0.5777, 0.6463], ["O", 0.2383, 0.7659, 0.256], ["O", 0.0011, 0.3391, 0.7016], ["O", 0.0658, 0.5983, 0.426], ["O", 0.5802, 0.7483, 0.0834], ["O", 0.2306, 0.3519, 0.7997], ["Hf", 0.6243, 0.2994, 0.9822], ["Hf", 0.6905, 0.5998, 0.015], ["O", 0.8089, 0.5683, 0.1439], ["Hf", 0.8534, 0.1423, 0.0095], ["O", 0.9848, 0.8465, 0.435], ["Hf", 0.0773, 0.2425, 0.8382], ["O", 0.9154, 0.1275, 0.1911], ["O", 0.7639, 0.9576, 0.8919], ["O", 0.8276, 0.7231, 0.9475], ["O", 0.9009, 0.1799, 0.5359], ["O", 0.1643, 0.5003, 0.9848]]}, "structure_after_r2scan": {"lattice_angstrom": [[10.897, -0.238, -0.094], [-0.238, 11.037, -0.01], [-0.094, -0.01, 10.703]], "sites_fractional": [["Hf", 0.4552, 0.4417, 0.2008], ["Hf", 0.4276, 0.7825, 0.1971], ["Hf", 0.62, 0.0427, 0.7572], ["Hf", 0.6384, 0.9331, 0.0482], ["Hf", 0.4185, 0.4351, 0.5448], ["O", 0.7615, 0.0715, 0.3625], ["O", 0.1582, 0.536, 0.2235], ["Hf", 0.9558, 0.5527, 0.2618], ["O", 0.748, 0.2992, 0.3641], ["O", 0.0512, 0.0838, 0.3651], ["O", 0.1959, 0.1025, 0.7989], ["O", 0.0276, 0.9076, 0.2141], ["O", 0.3573, 0.4621, 0.3616], ["Hf", 0.5872, 0.7753, 0.5081], ["O", 0.6107, 0.6846, 0.841], ["O", 0.7464, 0.6785, 0.6351], ["O", 0.4526, 0.7184, 0.3704], ["O", 0.3384, 0.6191, 0.8971], ["Zr", 0.1389, 0.3747, 0.1311], ["O", 0.3698, 0.6081, 0.1545], ["O", 0.3239, 0.2675, 0.5694], ["O", 0.2095, 0.2307, 0.2332], ["Hf", 0.9215, 0.2233, 0.3596], ["O", 0.327, 0.8185, 0.0208], ["Hf", 0.2063, 0.9358, 0.9197], ["O", 0.5655, 0.5639, 0.5302], ["Hf", 0.7812, 0.8083, 0.7782], ["Hf", 0.1995, 0.6572, 0.0608], ["O", 0.5187, 0.2663, 0.1571], ["O", 0.0298, 0.9918, 0.9898], ["O", 0.7473, 0.4178, 0.622], ["O", 0.4431, 0.0548, 0.6975], ["O", 0.4254, 0.1525, 0.3634], ["O", 0.673, 0.9017, 0.6611], ["O", 0.8428, 0.5717, 0.4129], ["Hf", 0.3531, 0.4418, 0.9099], ["Hf", 0.8515, 0.927, 0.3233], ["O", 0.2413, 0.7825, 0.4908], ["O", 0.4519, 0.2626, 0.8883], ["O", 0.6879, 0.207, 0.8275], ["Hf", 0.8218, 0.2626, 0.6831], ["O", 0.9338, 0.8214, 0.6947], ["O", 0.6632, 0.1497, 0.6016], ["O", 0.7981, 0.8919, 0.1429], ["Hf", 0.4371, 0.7654, 0.8464], ["Hf", 0.9552, 0.8214, 0.0501], ["Hf", 0.6132, 0.1667, 0.4265], ["O", 0.2497, 0.0186, 0.2734], ["Hf", 0.2591, 0.6214, 0.3771], ["O", 0.1054, 0.7794, 0.9468], ["O", 0.7319, 0.8126, 0.3998], ["Hf", 0.0987, 0.0781, 0.1572], ["O", 0.4588, 0.7595, 0.6573], ["O", 0.0213, 0.6812, 0.1388], ["O", 0.5285, 0.9279, 0.8924], ["O", 0.9152, 0.1582, 0.8186], ["O", 0.706, 0.4677, 0.8853], ["Hf", 0.9226, 0.6969, 0.5543], ["Hf", 0.2265, 0.1767, 0.4207], ["O", 0.3192, 0.3648, 0.0784], ["O", 0.5306, 0.4723, 0.0221], ["O", 0.4684, 0.4515, 0.7329], ["O", 0.8031, 0.3033, 0.0296], ["O", 0.228, 0.0175, 0.518], ["O", 0.9759, 0.3745, 0.2443], ["Hf", 0.1491, 0.8956, 0.3762], ["Zr", 0.6436, 0.5335, 0.723], ["Hf", 0.0961, 0.4583, 0.5794], ["O", 0.4948, 0.9657, 0.1724], ["O", 0.6629, 0.1131, 0.0502], ["O", 0.5491, 0.3333, 0.4698], ["O", 0.0977, 0.3097, 0.4555], ["O", 0.4991, 0.9307, 0.4837], ["O", 0.2948, 0.8696, 0.7749], ["O", 0.2652, 0.5327, 0.5645], ["O", 0.0615, 0.236, 0.0178], ["O", 0.608, 0.5118, 0.269], ["O", 0.2655, 0.0652, 0.0448], ["Hf", 0.6897, 0.4614, 0.4235], ["Hf", 0.3534, 0.9028, 0.5931], ["Hf", 0.3961, 0.1182, 0.1806], ["Zr", 0.3506, 0.1992, 0.7451], ["O", 0.0018, 0.582, 0.6591], ["O", 0.2362, 0.7685, 0.2518], ["O", 0.0012, 0.348, 0.7089], ["O", 0.0734, 0.5872, 0.4295], ["O", 0.5781, 0.7501, 0.0873], ["O", 0.237, 0.345, 0.7929], ["Hf", 0.6255, 0.2999, 0.9863], ["Hf", 0.6871, 0.6037, 0.0225], ["O", 0.8101, 0.5639, 0.1453], ["Hf", 0.8471, 0.1403, 0.9989], ["O", 0.9797, 0.8351, 0.4341], ["Hf", 0.0809, 0.2381, 0.8333], ["O", 0.919, 0.1268, 0.1781], ["O", 0.7618, 0.9665, 0.8926], ["O", 0.8216, 0.728, 0.9494], ["O", 0.8945, 0.1977, 0.5388], ["O", 0.1585, 0.4912, 0.9825]]}, "run_times": ["r²SCAN and HSE06 on the channel's crystal in our DFT code (8 atoms): 26 s on 16 vCPUs (Intel Xeon).", "melt, quench and vibrations of the glass with PET-MAD, 6 runs (99 atoms): 1,699 to 2,197 s each on 4 vCPUs (AMD EPYC).", "r²SCAN relaxation of the glass in our DFT code, 6 runs (99 atoms): 256 to 1,039 s each on 16 vCPUs (AMD EPYC, Intel Xeon).", "levels of the glass in our DFT code, once with HSE06 and twice with dielectric-dependent PBE0, 6 runs (99 atoms): 452 to 1,726 s each on 16 vCPUs (AMD EPYC, Intel Xeon).", "melt and quench of the insulator on the channel with PET-MAD, 10 runs (215 atoms): 509 to 4,588 s each on 16 vCPUs (AMD EPYC, Intel Xeon).", "r²SCAN relaxation of the stack in our DFT code, 10 runs (215 atoms): 148 to 418 s each on 16 vCPUs (AMD EPYC, Intel Xeon)."]}